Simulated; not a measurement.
{"formula": "Hf6MoZn5", "space_group": "Cmmm", "property": "Bader charges", "method": {"name": "r²SCAN, with Bader's analysis of the density", "program": "our DFT code", "known_error": "In our tests on over 100 crystals, our DFT code's and VASP's mean charges of an element differed by 0.01 e in the median, and by about 0.3 e at most, in perchlorates, where our DFT code's match a calculation with all the electrons."}, "notes": ["Sites are numbered by element in the order of the structure's list, and are given only where an element's atoms differ by 0.05 e or more.", "A Bader charge is not an oxidation state: in a salt it's usually smaller, and in an alloy it also counts how the atoms share the space.", "Our own script averages the atoms' charges, and gives any maximum of the density on a bond between two like atoms of a non-metal or metalloid to those atoms.", "Electrons between the atoms, as in an electride, count as an atom's unless the density has a maximum there.", "The values leave out spin–orbit coupling."], "values": {"mean_charges_e": {"Hf": 1.15, "Mo": -1.47, "Zn": -1.09}, "charges_of_unlike_sites_e": {"Zn1": -1.04, "Zn2": -1.05, "Zn3": -1.16}, "mean_basin_volumes_Å3": {"Hf": 16.1, "Mo": 23.0, "Zn": 18.9}}, "structure": {"cell": {"a": 4.67, "b": 13.975, "c": 6.566}, "sites": [["Hf", "4k", 0, 0, 0.2498], ["Hf", "8n", 0, 0.3342, 0.2474], ["Mo", "2b", 0.5, 0, 0], ["Zn", "2c", 0.5, 0, 0.5], ["Zn", "4i", 0, 0.1625, 0], ["Zn", "4j", 0, 0.1687, 0.5]], "relaxed_in": "r²SCAN", "starting_structure": "a calculated one from the Alexandria database"}, "ground_state": {"method": "r²SCAN", "program": "our DFT code", "energy_above_hull_meV_per_atom": 0, "magnetic_order": "none"}, "run_times": {"this_property": ["Our DFT code, r²SCAN single point with Bader charges (12 atoms, 432 k-points): 25 s on 16 vCPUs (AMD EPYC)."]}}